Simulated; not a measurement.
{"formula": "CsSrUCl6", "space_group": "P-31c", "property": "orbital make-up of the electronic states", "method": {"name": "r²SCAN+U (U = 1 eV on uranium), with Löwdin's projections of the states", "program": "dft", "known_error": "We haven't tested it with a U on an f shell, and without a U another choice of orbitals often changes a share by 10 to 60% of itself, and typically moves a centre by 0.1 eV, or by 0.3 for an early metal's d and 0.7 for a metal's p."}, "notes": ["The DFT code projects the states on free atoms' orbitals, made orthogonal by Löwdin's method, and our own script averages over energy, so counts and shares are approximate.", "A shell's centre is the mean energy of the middle 80% of its filled states, over all its element's atoms, and its marks are the means around their 10% and 90% points. Its count includes its share of the bonds, so a formally empty shell has one too.", "Energies are from the valence-band top, and states are counted down to −12 eV, or −17 for Cs 5p, U 6d and Cl 3p. A shell may have gaps between its marks, so its centre is a mean and needn't be a level. Weight in a distant band can pull a mark far out, and the centre too.", "The U lowers the filled states of the shell that it acts on and raises the empty ones, so these figures depend on its size.", "In reality the 5f states of U are much changed by spin–orbit coupling and by correlation, which are left out, so their figures are only a rough guide.", "The shares of the highest filled and the lowest empty state are means over any states that are degenerate with them. Those within 0.3 eV can differ, since a flatter band nearby can outweigh that state.", "The rest of the states lies in shells that aren't named, such as most elements' outer s, or in no orbital, as between the atoms. Most metals' empty p shells aren't projected on, so their neighbours' counts and shares take in part of that weight.", "The empty d shell of Sr is projected on for the shares, and not for the counts.", "The empty d shell of Cs isn't projected on, so the other atoms' shares take in part of that weight.", "The d shells of Sr and U are wide enough to take in part of the neighbours' states, so their weight in the filled states can be too high.", "These states are calculated without spin–orbit coupling, which would split Cs 5p.", "The remaining notes are on the crystal's structure and ground state.", "The ground state's moments on uranium are the spins alone, without the orbital moments that spin–orbit coupling brings. The real moments on uranium, and their order, may be quite different, or they may vanish.", "In our tests on UO₂, CeO₂ and CeF₃, the gap in r²SCAN+U was about 1 to 3 eV too narrow (against the measured gaps in Chen and Kaltsoyannis, J. Phys. Chem. C 126, 11426, 2022; Lukens et al., Chemical Science, 2023; and Itoh et al., Journal of Luminescence, 2009).", "With spin–orbit coupling a gap in r²SCAN+U is usually too narrow, so it needn't be nearer the real one than the gap without.", "r²SCAN+U can choose the wrong magnetic order, or give one to a crystal that really has none."], "caution": "The crystal's structure or ground state is in some doubt; see the notes after the results.", "structure": {"cell": {"a": 7.535, "c": 14.601}, "sites": [["Cs", "2b", 0, 0, 0], ["Sr", "2c", "1/3", "2/3", 0.25], ["U", "2d", "2/3", "1/3", 0.25], ["Cl", "12i", 0.0117, 0.3829, 0.6425]], "relaxed_in": "r²SCAN+U (U = 1 eV on uranium)", "starting_structure": "a calculated one from the Alexandria database"}, "values": {"filled_shells": {"Cs 5p": {"electrons_per_atom": 6.0, "centre_eV": -8.85, "lower_mark_eV": -8.9, "upper_mark_eV": -8.8}, "U 6d": {"electrons_per_atom": 1.6, "centre_eV": null, "lower_mark_eV": null, "upper_mark_eV": -4.1}, "U 5f": {"electrons_per_atom": 3.2, "centre_eV": -0.05, "lower_mark_eV": -2.1, "upper_mark_eV": 0.0}, "Cl 3p": {"electrons_per_atom": 5.6, "centre_eV": -4.02, "lower_mark_eV": -4.8, "upper_mark_eV": -3.5}}, "shares_within_0.3_eV_of_the_valence_band_top_percent": {"U 5f": 96, "Cl 3p": 3}, "shares_within_0.3_eV_of_the_conduction_band_bottom_percent": {"U 5f": 84, "U 6d": 6, "Cl 3p": 4, "Sr 4d": 3, "the rest": 4}, "shares_of_the_highest_filled_state_percent": {"U 5f": 96, "Cl 3p": 4}, "shares_of_the_lowest_empty_state_percent": {"U 5f": 66, "U 6d": 17, "Sr 4d": 9, "Cl 3p": 3, "the rest": 4}, "other_spins_edge_below_the_valence_band_top_eV": 3.4, "other_spins_edge_above_the_conduction_band_bottom_eV": 0.31, "top_and_bottom_have_opposite_spins": false}, "ground_state": {"method": "r²SCAN+U", "program": "dft", "energy_above_hull_meV_per_atom": 40, "magnetic_order": "ferromagnetic", "kind_of_order_is_decided_in_this_method": false}, "notes_on_the_results": {"notes": ["Part of U 6d lies far down, among the s bands, which pull its lower mark down to −16.2 eV, and can pull its centre too, which comes out at −6.42 eV, so neither is given as a value.", "The highest energy at which Cs 5p holds most of the states is −8.78 eV, and the next band begins 3.70 eV above that.", "The remaining notes are on the crystal's structure and ground state.", "The magnetic order is undecided, since the lowest states are too close to rank with confidence. The spins lie 7.5 Å or more apart and hardly couple, so they would be paramagnetic at all but the lowest temperatures.", "The electrons with a U may settle in several states, and this is the lowest that a search found in this cell."]}, "run_times": {"this_property": ["r²SCAN+U single point with density of states, 2 runs (18 atoms, 48 k-points, 324-point k-mesh for the density of states, spin-polarised): 41 s to 2.7 min each on 16 vCPUs.", "Of these, the runs added for the analysis of the shells (methods run: r²SCAN+U) used 11 vCPU-minutes.", "Of these, the runs added for the analysis of the band edges (methods run: r²SCAN+U) used 44 vCPU-minutes.", "A calculation may also rest on runs that weren't added for it."]}}